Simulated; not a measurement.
{"formula": "PbZrO3", "space_group": "Pm-3m", "property": "electronic permittivity and Born charges", "method": {"name": "HSE06 perturbation theory, with the ions held, on the structure from r²SCAN", "program": "dft", "known_error": "In our tests of HSE06 on 19 crystals without moments, the electronic permittivity was typically 2% from the measured one, and at worst 35% too low."}, "notes": ["The indices and the reflectance, at normal incidence, hold well below the gap and above the vibrations, and the polarisability is by Clausius and Mossotti's relation.", "Tensors have x along a and y in the plane of a and b, and a Born tensor is that of the atom at its site's listed position, with a row for each direction of the field.", "The values leave out spin–orbit coupling.", "The remaining notes are on the crystal's structure and ground state.", "The gap in r²SCAN is typically 20 to 30% too narrow, by our tests.", "With spin–orbit coupling a gap in r²SCAN is usually too narrow, so it needn't be nearer the real one than the gap without."], "caution": "Some of these results are doubtful; see the notes after them.", "values": {"electronic_permittivity": 5.72, "refractive_index": 2.39, "principal_refractive_indices": [2.392, 2.392, 2.392], "birefringence": 0.0, "reflectance_below_the_gap": 0.168, "electronic_polarisability_Å3_per_formula_unit": 10.5, "electronic_permittivity_tensor": [[5.72, 0, 0], [0, 5.72, 0], [0, 0, 5.72]], "born_charges_e": [{"site": "Pb", "mean": 3.81}, {"site": "Zr", "mean": 5.77}, {"site": "O", "mean": -3.19, "tensor": [[-4.69, 0, 0], [0, -2.45, 0], [0, 0, -2.45]]}]}, "measured": ["Measured on PbZrO3 (Pbam): electronic permittivity 4.8.", "Measured on PbZrO3 (Pbam): refractive index 2.16 (at 589 nm, least principal value).", "Measured on PbZrO3 (Pbam): refractive index 2.18 (at 589 nm, middle principal value).", "Measured on PbZrO3 (Pbam): refractive index 2.2 (at 589 nm, greatest principal value)."], "structure": {"cell": {"a": 4.16}, "sites": [["Pb", "1a", 0, 0, 0], ["Zr", "1b", 0.5, 0.5, 0.5], ["O", "3c", 0, 0.5, 0.5]], "relaxed_in": "r²SCAN", "starting_structure": "a calculated one from the Materials Project"}, "ground_state": {"method": "r²SCAN", "program": "dft", "energy_above_hull_meV_per_atom": 92, "magnetic_order": "none"}, "notes_on_the_results": {"notes": ["The structure's stability wasn't tested in HSE06. In r²SCAN a vibration at Γ is imaginary, at 135i cm⁻¹.", "The remaining notes are on the crystal's structure and ground state.", "Another structure of this formula, a measured one (COD 2003071) in space group Pbam, lies 58 meV per atom below the crystal."]}, "run_times": {"this_property": ["HSE06 single point (5 atoms, 54 k-points): 9 s on 16 vCPUs (AMD EPYC).", "HSE06 DFPT permittivity and Born charges with their ground state (5 atoms, 54 k-points, 96-point k-mesh for the field's response in a reduced basis, 3×3×3 k-mesh for the exact exchange in that response): 2.6 min on 16 vCPUs (AMD EPYC).", "Together these used 43 vCPU-minutes."]}}